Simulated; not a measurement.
{"formula": "MgHfCoNi", "space_group": "F-43m", "property": "orbital make-up of the electronic states", "method": {"name": "r²SCAN, with Löwdin's projections of the states", "program": "our DFT code", "known_error": "In our tests on 61 crystals, our DFT code and VASP agreed within 0.05 eV on a centre and 1 point on a share nine times in ten, but another choice of orbitals often changes a share by 10 to 60% of itself, and typically moves a centre by 0.1 eV, or by 0.3 for an early metal's d and 0.7 for a metal's p."}, "notes": ["Our DFT code projects the states on free atoms' orbitals, made orthogonal by Löwdin's method, and our own script averages over energy, so counts and shares are approximate.", "A shell's centre is the mean energy of the middle 80% of its filled states, over all its element's atoms, and its marks are the means around their 10% and 90% points. Its count includes its share of the bonds, so a formally empty shell has one too.", "Energies are from the Fermi level, and states are counted down to −12 eV, or −17 for Hf 5d. A shell may have gaps between its marks, so its centre is a mean and needn't be a level. Weight in a distant band can pull a mark far out, and the centre too.", "Densities of states are of both spins, and are converged to about 5%, except beside narrow peaks and in dips. Those at the Fermi level are averaged over about 0.1 eV, so beside a steep edge they take in its tail.", "The rest of the states lies in shells that aren't named, such as most elements' outer s, or in no orbital, as between the atoms. Most metals' empty p shells aren't projected on, so their neighbours' counts and shares take in part of that weight.", "These states are calculated without spin–orbit coupling, which would split Hf 5d.", "The remaining notes are on the crystal's structure and ground state.", "r²SCAN puts the magnetic metals Cr, Fe and Co too low in energy beside many of their compounds, so one that has been made can seem unstable, most of all where that element is among its competing phases.", "r²SCAN can give a metal moments that are too large, or that the real one lacks, and can choose the wrong order."], "values": {"filled_shells": {"Hf 5d": {"electrons_per_atom": 3.5, "centre_eV": -2.38, "lower_mark_eV": -4.2, "upper_mark_eV": -0.6}, "Co 3d": {"electrons_per_atom": 7.9, "centre_eV": -2.08, "lower_mark_eV": -3.5, "upper_mark_eV": -1.1}, "Ni 3d": {"electrons_per_atom": 8.9, "centre_eV": -2.2, "lower_mark_eV": -3.2, "upper_mark_eV": -1.3}}, "states_at_the_fermi_level_per_eV_per_atom": 0.4, "mean_states_per_eV_per_atom_in_ranges_from_the_fermi_level": {"−1.5 to 0 eV": 0.97, "−0.3 to 0 eV": 0.42, "0 to 0.3 eV": 0.39, "0 to 1.5 eV": 0.54}, "shares_at_the_fermi_level_percent": {"Hf 5d": 33, "Ni 3d": 21, "Co 3d": 13, "the rest": 33}, "states_at_the_fermi_level_per_eV_per_atom_of_its_element": {"Hf 5d": 0.53, "Co 3d": 0.21, "Ni 3d": 0.33}}, "structure": {"cell": {"a": 6.176}, "sites": [["Mg", "4a", 0, 0, 0], ["Hf", "4b", 0.5, 0.5, 0.5], ["Co", "4c", 0.25, 0.25, 0.25], ["Ni", "4d", 0.75, 0.75, 0.75]], "relaxed_in": "r²SCAN", "starting_structure": "a calculated one from the Alexandria database"}, "ground_state": {"method": "r²SCAN", "program": "our DFT code", "energy_above_hull_meV_per_atom": 57, "magnetic_order": "antiferromagnetic"}, "notes_on_the_results": {"notes": ["Within 1.5 eV of the Fermi level the density of states, per eV and atom and averaged over about 0.1 eV, is highest (2.31) at −1.40 eV. It stays above half of that from −2.98 to −0.98 eV, which reaches beyond those 1.5 eV. Within 1.5 eV of the Fermi level it is lowest (0.38) at +0.15 eV."]}, "run_times": {"this_property": ["Our DFT code, r²SCAN single point with density of states (8 atoms, 384 k-points, 2,475-point k-mesh for the density of states, spin-polarised): 37 s on 16 vCPUs (AMD EPYC)."]}}